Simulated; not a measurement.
{"material": "Pm-3n Nb₃Au(100) on Cmc2₁ MoP₂(010)", "family": "joints between two conductors", "design": {"substrate": "MoP2", "film": "Nb3Au", "fit": 1}, "method": "One abrupt interface between two stoichiometric slabs in vacuum, at 0 K, with the film strained to the substrate. Indices are on the axes of each space group's standard setting. Each crystal was relaxed beforehand in r²SCAN+rVV10 in VASP. The learned potential PET-MAD ranked its faces and endings, and with D3 chose the arrangement, and but for magnetic metals and some other magnets set the film's thinning and inner displacements and each slab's far face, which DFT holds as they are. r²SCAN+rVV10 in our DFT code (PAW, 480 eV, dipole correction) relaxed up to 6 Å on each side of the interface, and the same atoms of each slab alone, for up to three pairs of endings. The values are those of the pair with the highest work of separation less the cost of its two cuts, which is the potential's less what the bare slabs gain in DFT.", "check_against_measurements": {"summary": "The works were compared with published values for 30 pairs. The 6 pairs of solid elements, whose values rest on estimated surface energies, were 0.27 J/m² off (root mean square), but the 24 of a metal on a carbide, nitride or boride, mostly measured as liquid drops and then raised by 28% (the median by which the solid metals' calculated surface energies exceed their liquids' measured surface tensions), were 1.3 J/m² too high on average, and their differences hardly beat predicting none (1.15 against 1.26 J/m²). The work functions of 41 faces, nearly all of elements, were 0.31 eV off, and 0.11 eV too low on average. Works between other compounds, and the distance, are unchecked. About a fifth of the library was added after this comparison: most of its magnets, ordered alloys and semimetals, every crystal of over 24 atoms, and those with Pr, Nd or a noble gas.", "properties": {"work of separation": {"bar": "missed, with an error in a change of 1.18 J/m², against a bar of 0.45 and 1.44 for predicting no change", "least_change_taken_as_resolved": "1.45 J/m²"}, "contact potential": {"bar": "missed, with an error in a change of 0.41 eV, against a bar of 0.30 and 0.82 for predicting no change", "least_change_taken_as_resolved": "0.45 eV"}}}, "warnings": ["Nothing tests how far the two crystals would react in time, or whether this interface could be grown. Other faces, endings or oxygen contents can give very different values."], "caution": "Some of these results are doubtful; see the notes after them.", "substrate": {"formula": "MoP2", "space_group": "Cmc2_1", "lattice_lengths_A": [3.156, 11.183, 4.99], "face": "(010)", "cells_in_the_ending": 1, "outer_planes_before_relaxing": "P, MoP at 1.3 Å", "on_the_relaxed_bare_face": "each element's outermost atom lies at a depth of 0.0 Å for P and 1.3 Å for Mo", "bare_work_function_eV": 4.92}, "film": {"formula": "Nb3Au", "space_group": "Pm-3n", "lattice_lengths_A": [5.203, 5.203, 5.203], "face": "(100)", "cells_in_the_ending": 1, "outer_planes_before_relaxing": "Nb, Nb₂Au at 1.3 Å, Nb at 2.6 Å", "on_the_relaxed_bare_face": "each element's outermost atom lies at a depth of 0.0 Å for Nb and 1.0 Å for Au", "note": "The lattice lengths are the unstrained crystal's, and the bare levels the strained film's.", "bare_work_function_eV": 3.82}, "fit": "3 cells of Nb₃Au(100) on 5 of MoP₂(010), with [010] along [001], in 78.7 Å² and 150 atoms; the film is strained by +1.1% and −4.1% in the plane and +1.3% along its normal", "values": {"work_of_separation_J_per_m2": 3.46, "shortest_distance_across_A": 2.36, "contact_potential_eV": -1.1}, "standard_errors": {}, "definitions": {"work_of_separation_J_per_m2": "The energy to part the interface into two relaxed slabs, with the film still strained.", "shortest_distance_across_A": "The shortest distance between an atom of the substrate and one of the film.", "contact_potential_eV": "The film's work function less the substrate's, on the bare faces that join."}, "search": ["the learned potential PET-MAD, with D3's dispersion, relaxed 32 placings of 2 pairs of endings, and has a work of separation of 3.84 J/m² for this one", "MoP₂ ends, before relaxing and in one cell of its face, in P, MoP at 1.3 Å", "Nb₃Au ends, before relaxing and in one cell of its face, in Nb, Nb₂Au at 1.3 Å, Nb at 2.6 Å"], "other_endings": ["in the same DFT with Nb₃Au ending in Nb₂Au, Nb at 1.3 Å, Nb₂Au at 2.6 Å, which ranks 0.28 J/m² behind: contact potential −0.36 eV and work of separation 3.08 J/m², with a bare work function of 4.57 eV for Nb₃Au and Au–P nearest across (its joined cell's furthest atom, of Nb, moved 0.81 Å)"], "bonding": "shortest distance across 2.36 Å (Au–P, the film's atom first); contacts within 1.17 times their covalent radii and 0.7 Å of both atoms' shortest: Au–P 3.8 per nm² at 2.36–2.43 Å, Nb–P 24.1 per nm² at 2.45–2.91 Å, Nb–Mo 5.1 per nm² at 2.99–3.37 Å", "structure": {"cell_A": [[0.0, 4.99, 0.0], [-15.778, 0.0, 0.0], [0.0, 0.0, 43.2]], "symbols": "P Mo P P Mo P P Mo P P Mo P P Mo P P Mo P P Mo P P Mo P P Mo P P Mo P P Mo P P Mo P P Mo P P Mo P P Mo P P Mo P P Mo P P Mo P P Mo P P Mo P P Mo P P Mo P P Mo P P Mo P P Mo P P Mo P P Mo P P Mo P P Mo P P Mo P Nb Nb Au Nb Nb Nb Au Nb Nb Nb Au Nb Nb Nb Au Nb Nb Nb Au Nb Nb Nb Au Nb Nb Nb Au Nb Nb Nb Au Nb Nb Nb Au Nb Nb Nb Au Nb Nb Nb Au Nb Nb Nb Au Nb Nb Nb Au Nb Nb Nb Au Nb Nb Nb Au Nb", "substrate_atoms": 90, "positions_from_the_learned_potential_A": [[-11.05, 3.59, 7.37], [-12.63, 4.97, 8.72], [-11.05, 1.91, 8.77], [-11.05, 4.4, 10.45], [-12.63, 2.49, 10.68], [-11.05, 1.01, 11.89], [-12.62, 3.48, 12.98], [-11.04, 4.99, 14.18], [-12.62, 1.9, 14.45], [-9.47, 4.4, 16.0], [-11.04, 2.49, 16.27], [-12.62, 0.98, 17.47], [-11.05, 3.48, 18.55], [-12.61, 4.98, 19.76], [-11.05, 1.87, 19.97], [-11.04, 4.34, 21.64], [-9.49, 2.5, 21.72], [-11.02, 1.0, 23.1], [-7.9, 3.59, 7.37], [-9.47, 4.97, 8.72], [-7.89, 1.91, 8.77], [-7.89, 4.4, 10.45], [-9.47, 2.49, 10.68], [-7.9, 1.01, 11.89], [-9.47, 3.48, 12.98], [-7.89, 4.99, 14.18], [-9.47, 1.9, 14.45], [-6.31, 4.4, 16.0], [-7.89, 2.49, 16.27], [-9.47, 0.98, 17.47], [-7.89, 3.48, 18.54], [-9.47, 4.98, 19.76], [-7.89, 1.88, 19.98], [-7.89, 4.35, 21.55], [-6.28, 2.5, 21.72], [-7.89, 1.44, 23.15], [-4.74, 3.59, 7.37], [-6.31, 4.97, 8.72], [-4.74, 1.91, 8.77], [-4.74, 4.4, 10.45], [-6.32, 2.49, 10.68], [-4.74, 1.01, 11.89], [-6.31, 3.48, 12.98], [-4.73, 4.99, 14.18], [-6.31, 1.9, 14.45], [-3.16, 4.4, 16.0], [-4.73, 2.49, 16.27], [-6.31, 0.98, 17.47], [-4.73, 3.48, 18.55], [-6.31, 4.97, 19.76], [-4.73, 1.86, 19.97], [-4.74, 4.34, 21.65], [-3.18, 2.48, 21.81], [-4.76, 1.0, 23.1], [-1.58, 3.59, 7.37], [-3.16, 4.97, 8.72], [-1.58, 1.91, 8.77], [-1.58, 4.4, 10.45], [-3.16, 2.49, 10.68], [-1.58, 1.01, 11.89], [-3.16, 3.48, 12.98], [-1.58, 4.99, 14.18], [-3.16, 1.9, 14.45], [-0.0, 4.4, 16.0], [-1.58, 2.49, 16.27], [-3.16, 0.98, 17.47], [-1.58, 3.5, 18.56], [-3.17, 4.98, 19.76], [-1.6, 1.91, 20.03], [-1.61, 4.45, 21.57], [-0.0, 2.65, 21.73], [-1.5, 1.9, 23.51], [-14.21, 3.59, 7.37], [-0.0, 4.97, 8.72], [-14.2, 1.91, 8.77], [-14.2, 4.4, 10.45], [-0.0, 2.49, 10.68], [-14.21, 1.01, 11.89], [-15.78, 3.48, 12.98], [-14.2, 4.99, 14.18], [-15.78, 1.9, 14.45], [-12.62, 4.4, 16.0], [-14.2, 2.49, 16.27], [-15.78, 0.98, 17.47], [-14.2, 3.5, 18.56], [-15.78, 0.04, 19.79], [-14.18, 1.91, 20.03], [-14.17, 4.45, 21.57], [-12.6, 2.48, 21.81], [-14.29, 1.9, 23.51], [-10.51, 0.38, 35.7], [-10.51, 2.97, 35.7], [-7.88, 1.67, 35.83], [-7.88, 4.17, 34.66], [-9.19, 1.67, 33.24], [-6.58, 1.67, 33.25], [-10.51, 4.17, 33.16], [-7.88, 4.17, 31.99], [-10.52, 0.43, 30.61], [-10.52, 2.93, 30.61], [-7.89, 1.68, 30.61], [-7.89, 4.17, 29.29], [-9.19, 1.65, 28.03], [-6.59, 1.64, 28.03], [-10.51, 4.1, 27.96], [-7.89, 4.09, 26.68], [-10.56, 0.42, 25.51], [-10.47, 2.97, 24.88], [-7.88, 1.6, 25.5], [-7.89, 4.06, 23.97], [-5.25, 0.38, 35.7], [-5.26, 2.97, 35.7], [-2.62, 1.67, 35.83], [-2.62, 4.17, 34.66], [-3.93, 1.67, 33.24], [-1.32, 1.67, 33.25], [-5.25, 4.17, 33.16], [-2.62, 4.17, 31.99], [-5.26, 0.43, 30.61], [-5.26, 2.93, 30.61], [-2.63, 1.68, 30.61], [-2.62, 4.19, 29.29], [-3.94, 1.67, 28.08], [-1.32, 1.78, 28.03], [-5.26, 4.1, 27.97], [-2.63, 4.33, 26.66], [-5.22, 0.42, 25.52], [-5.3, 2.97, 24.89], [-2.75, 1.88, 25.61], [-2.44, 4.49, 23.88], [-15.77, 0.38, 35.7], [-15.77, 2.97, 35.7], [-13.14, 1.67, 35.83], [-13.14, 4.17, 34.66], [-14.45, 1.67, 33.24], [-11.84, 1.67, 33.25], [-15.77, 4.17, 33.16], [-13.14, 4.17, 31.99], [-0.0, 0.43, 30.61], [-15.78, 2.93, 30.61], [-13.15, 1.68, 30.61], [-13.15, 4.19, 29.29], [-14.45, 1.79, 28.03], [-11.83, 1.68, 28.08], [-15.77, 4.27, 27.93], [-13.15, 4.33, 26.66], [-15.78, 0.65, 25.39], [-0.0, 3.19, 25.21], [-13.02, 1.89, 25.6], [-13.33, 4.49, 23.88]], "relaxed_positions_A": [[-11.05, 3.59, 7.37], [-12.63, 4.97, 8.72], [-11.05, 1.91, 8.77], [-11.05, 4.4, 10.45], [-12.63, 2.49, 10.68], [-11.05, 1.01, 11.89], [-12.62, 3.48, 12.98], [-11.04, 4.99, 14.18], [-12.62, 1.9, 14.45], [-9.47, 4.4, 16.0], [-11.04, 2.49, 16.27], [-12.62, 0.98, 17.47], [-11.05, 3.49, 18.56], [-12.62, 4.99, 19.78], [-11.05, 1.87, 19.98], [-11.05, 4.35, 21.68], [-9.48, 2.51, 21.76], [-11.03, 1.0, 23.11], [-7.9, 3.59, 7.37], [-9.47, 4.97, 8.72], [-7.89, 1.91, 8.77], [-7.89, 4.4, 10.45], [-9.47, 2.49, 10.68], [-7.9, 1.01, 11.89], [-9.47, 3.48, 12.98], [-7.89, 4.99, 14.18], [-9.47, 1.9, 14.45], [-6.31, 4.4, 16.0], [-7.89, 2.49, 16.27], [-9.47, 0.98, 17.47], [-7.89, 3.5, 18.55], [-9.47, 4.98, 19.78], [-7.89, 1.9, 20.01], [-7.89, 4.39, 21.57], [-6.31, 2.51, 21.76], [-7.89, 1.52, 23.25], [-4.74, 3.59, 7.37], [-6.31, 4.97, 8.72], [-4.74, 1.91, 8.77], [-4.74, 4.4, 10.45], [-6.32, 2.49, 10.68], [-4.74, 1.01, 11.89], [-6.31, 3.48, 12.98], [-4.73, 4.99, 14.18], [-6.31, 1.9, 14.45], [-3.16, 4.4, 16.0], [-4.73, 2.49, 16.27], [-6.31, 0.98, 17.47], [-4.73, 3.49, 18.56], [-6.31, 4.98, 19.78], [-4.73, 1.87, 19.98], [-4.73, 4.35, 21.68], [-3.17, 2.5, 21.81], [-4.75, 1.0, 23.11], [-1.58, 3.59, 7.37], [-3.16, 4.97, 8.72], [-1.58, 1.91, 8.77], [-1.58, 4.4, 10.45], [-3.16, 2.49, 10.68], [-1.58, 1.01, 11.89], [-3.16, 3.48, 12.98], [-1.58, 4.99, 14.18], [-3.16, 1.9, 14.45], [0.0, 4.4, 16.0], [-1.58, 2.49, 16.27], [-3.16, 0.98, 17.47], [-1.57, 3.51, 18.57], [-3.16, 4.99, 19.78], [-1.58, 1.93, 20.04], [-1.61, 4.49, 21.61], [-0.0, 2.66, 21.78], [-1.54, 1.89, 23.54], [-14.21, 3.59, 7.37], [-0.0, 4.97, 8.72], [-14.2, 1.91, 8.77], [-14.2, 4.4, 10.45], [-0.0, 2.49, 10.68], [-14.21, 1.01, 11.89], [-15.78, 3.48, 12.98], [-14.2, 4.99, 14.18], [-15.78, 1.9, 14.45], [-12.62, 4.4, 16.0], [-14.2, 2.49, 16.27], [-15.78, 0.98, 17.47], [-14.21, 3.51, 18.57], [-15.78, 0.05, 19.8], [-14.2, 1.93, 20.04], [-14.17, 4.5, 21.61], [-12.61, 2.5, 21.81], [-14.24, 1.89, 23.54], [-10.51, 0.44, 35.79], [-10.51, 3.04, 35.79], [-7.88, 1.74, 35.92], [-7.88, 4.23, 34.74], [-9.19, 1.74, 33.33], [-6.58, 1.74, 33.33], [-10.51, 4.23, 33.25], [-7.88, 4.24, 32.08], [-10.52, 0.5, 30.7], [-10.52, 2.99, 30.7], [-7.89, 1.74, 30.7], [-7.89, 4.24, 29.39], [-9.19, 1.7, 28.1], [-6.59, 1.7, 28.1], [-10.5, 4.16, 28.08], [-7.89, 4.14, 26.77], [-10.55, 0.42, 25.52], [-10.49, 3.01, 24.93], [-7.89, 1.66, 25.6], [-7.89, 4.16, 24.01], [-5.25, 0.44, 35.79], [-5.25, 3.04, 35.79], [-2.62, 1.74, 35.92], [-2.62, 4.23, 34.74], [-3.93, 1.74, 33.33], [-1.32, 1.74, 33.33], [-5.25, 4.23, 33.25], [-2.62, 4.24, 32.08], [-5.26, 0.5, 30.7], [-5.26, 2.99, 30.7], [-2.63, 1.74, 30.7], [-2.58, 4.24, 29.36], [-3.96, 1.72, 28.14], [-1.32, 1.8, 28.14], [-5.28, 4.16, 28.08], [-2.71, 4.32, 26.74], [-5.22, 0.42, 25.53], [-5.29, 3.01, 24.93], [-2.69, 1.87, 25.68], [-2.42, 4.45, 23.95], [-15.77, 0.44, 35.79], [-15.77, 3.04, 35.79], [-13.14, 1.74, 35.92], [-13.14, 4.23, 34.74], [-14.45, 1.74, 33.33], [-11.84, 1.74, 33.33], [-15.77, 4.23, 33.25], [-13.14, 4.24, 32.08], [-0.0, 0.5, 30.7], [-15.78, 2.99, 30.7], [-13.15, 1.74, 30.7], [-13.2, 4.24, 29.36], [-14.45, 1.8, 28.14], [-11.82, 1.72, 28.14], [-15.78, 4.3, 27.93], [-13.07, 4.32, 26.74], [-15.78, 0.58, 25.33], [-0.0, 3.16, 25.27], [-13.09, 1.87, 25.67], [-13.36, 4.45, 23.95]], "largest_force_eV_per_A": 0.061}, "notes_on_the_results": {"warnings": ["The crystals have begun to react or mix, and the values include that. These atoms have lost at least half of their shortest bonds to their own crystal, and are bonded to the other: 1 P of MoP₂ (from P to Nb) and 2 P of MoP₂ (from P to Au)."]}, "run_times": ["structure search with the learned potential PET-MAD and D3 (150 atoms): 272 s on 16 vCPUs (AMD EPYC).", "r²SCAN+rVV10 relaxation of a slab in our DFT code, 5 runs (60 to 150 atoms): 129 to 1,034 s each on 16 vCPUs (AMD EPYC).", "r²SCAN+rVV10 single point of a slab in our DFT code, 5 runs (60 to 150 atoms): 34 to 302 s each on 16 vCPUs (AMD EPYC)."]}